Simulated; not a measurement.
{"formula": "K2Cu2TeO6", "space_group": "C2/m", "property": "refractive index and optical absorption", "method": {"name": "r²SCAN by independent particles, moved to HSE06's gap, without excitons, local fields, phonons or spin–orbit coupling", "program": "dft", "known_error": "We have no test on magnets, and in our tests on 54 other crystals with direct gaps over 1.2 eV, it missed the refractive index measured below the gap by 3% on average."}, "notes": ["The onsets share the error of HSE06's gap. In our tests on nine magnetic oxides of copper, HSE06's gap was always wider than the measured one, by 1.4 eV on average.", "The remaining notes are on the crystal's structure and ground state.", "r²SCAN can choose the wrong magnetic order, or give one to a crystal that really has none."], "caution": "Some of these results are doubtful; see the notes after them.", "values": {"refractive_index_at_long_wavelengths": 1.81, "electronic_permittivity": 3.29, "refractive_index_at_589_nm": 1.86, "refractive_index_at_589_nm_by_polarisation": {"along c": 1.72, "perpendicular to the bc plane": 1.83, "along b": 2.02}, "birefringence_at_long_wavelengths": 0.251, "birefringence_at_589_nm": 0.304, "abbe_number": 23, "onset_of_direct_absorption_at_1_per_μm_eV": 3.91, "onset_above_band_gap_eV": 0.04, "onset_of_direct_absorption_at_10_per_μm_eV": 3.92, "direct_absorption_at_589_nm_per_μm": 0, "efficiency_of_an_ideal_solar_cell_0.5_μm_thick_by_direct_absorption_percent": 0.1}, "structure": {"cell": {"a": 5.837, "b": 8.731, "c": 6.706, "beta": 112.94}, "sites": [["K", "4g", 0, 0.1816, 0], ["Cu", "4h", 0, 0.3344, 0.5], ["Te", "2c", 0, 0, 0.5], ["O", "4i", 0.2533, 0, 0.3646], ["O", "8j", 0.1818, 0.1622, 0.6883]], "relaxed_in": "r²SCAN", "starting_structure": "a calculated one, made by putting other elements into a structure from the Materials Project or the Crystallography Open Database and relaxing it with the learned potential PET-OMat"}, "ground_state": {"method": "r²SCAN", "program": "dft", "energy_above_hull_meV_per_atom": 16, "magnetic_order": "antiferromagnetic"}, "notes_on_the_results": {"notes": ["Every transition is moved up by 2.31 eV, which makes the least direct gap 3.91 eV, as in HSE06. The band gap in HSE06 is 3.87 eV, and without phonons nothing is absorbed between the two.", "The transition across r²SCAN's least direct gap is weak: its Kane energy 2|p|²/m is 0.08 eV, as a mean over polarisations. No transition at that point up to 3.0 eV higher has a mean Kane energy of 1 eV. But absorption is strong just above that gap, so the transition across the least direct gap doesn't describe the edge.", "Some polarisation reaches 1 per μm at 3.91 eV, and at 4.60 eV all of them do, a spread of 0.69 eV. The first polarisation lies at 24° from b and the last at 4° from c, 81° apart.", "Up to 11 eV, the mean ε₂, smoothed by 0.1 eV, has peaks of 2.7 at 4.1 eV, 2.2 at 6.6 eV and 1.7 at 8.7 eV.", "The shift exceeds the gap that it corrects, so the strength of the absorption near the edge is uncertain. Where that absorption is strong, the index is uncertain too, even at long wavelengths. In a magnet one shift for all transitions is crude, and those within an ion's own shell, which colour many such crystals, are missing. If p, d or f levels of Te form a band edge, spin–orbit coupling mixes them, which can brighten a weak or forbidden transition, though not one that parity forbids, and can shrink the spread between polarisations.", "The remaining notes are on the crystal's structure and ground state.", "Without a U, the gap in r²SCAN of a compound with moments on an open d shell can be several times too narrow."]}, "run_times": {"this_property": ["HSE06 single point with band energies (22 atoms, 24 k-points, bands at 8 k-points, spin-polarised): 80 s on 16 vCPUs (Intel Xeon).", "r²SCAN single point with independent-particle optics (22 atoms, 144 k-points, 72-point k-mesh for the optics, 175 bands, k·p interpolation between the k-points, spin-polarised): 1.8 min on 16 vCPUs (Intel Xeon).", "r²SCAN single point with independent-particle optics (22 atoms, 144 k-points, 1 k-point for the optics, 32 empty bands, spin-polarised): 76 s on 16 vCPUs (Intel Xeon).", "Together these used 70 vCPU-minutes."]}}